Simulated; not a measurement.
{"material": "amorphous SiO₂/largely crystalline HfO₂ with an oxide layer of 75% V and 25% La", "family": "dipole layers between amorphous silica and largely crystalline hafnia", "design": {"dopant": "La", "codopant": "V", "share": 75}, "added_cations_1e14_per_cm2": {"La": 1.81, "V": 5.44}, "method": "Learned potentials made this structure. NEP89 quenched the two films, and PET-MAD relaxed them, and then, with every mass set to 25 u, melted the middle of the stack at 5000 K, held it at 3200 K for 4.5 ps, cooled it to 1400 K in 9 ps and then to 100 K, and relaxed it. r²SCAN at 500 eV (PAW, Γ point, dipole correction) then relaxed it for up to 12 steps, towards 0.12 eV/Å. Atoms tagged 0 stayed where the potentials put them, and those tagged 2 moved as one body. The undoped stacks' and crystalline oxides' values were calculated beforehand in the DFT code, with the same PAW files. A threshold shift is the vacuum step of a blank, which is the same stack with a layer of HfO₂, less this stack's.", "check_against_measurements": "This method missed its check: for six elements, differences between mean shifts were 0.32 V off, where 0.25 was allowed and predicting no change gives 0.44. That supports a large change's direction, and not its size. The other quantities are unchecked. No measured shift was compared for V.", "limits": "There is no silicon channel, gate metal or fixed charge, and the layer was put at the interface by hand. The potentials have no explicit long-range electrostatics. PET-MAD's energies favour large dipoles more than r²SCAN's do, so it probably exaggerates differences between layers. The slab's free faces can set its gap. The melt's height is fixed by an assumed volume for each oxide, which the added thickness mostly repeats.", "note": "This is one small glass. Its step scatters from glass to glass by 0.6 to 1.2 V, depending on the layer, so only the mean of many is a prediction. A state's shares are as the DFT code divides it among the atoms, and another division would give other shares.", "zero_of_the_shifts": "The blank only adds HfO₂ to HfO₂, which should shift nothing, yet its vacuum step lies 0.26 ± 0.05 V from that of the stack with no layer, for an unknown cause. So the zero of these shifts is unsure by about that much, and those from the blank were mostly more negative than the measured ones.", "threshold_shift_of_all_cells_V": {"mean": -0.343, "standard_error": 0.073, "cells": 127, "mean_from_the_stack_with_no_layer": -0.077}, "r2SCAN": {"vacuum_step_hafnia_less_silica_eV": -2.728, "slab_gap_eV": 1.634, "highest_filled_state_shares": {"Si": 0.03, "O": 0.96, "Hf": 0.0, "V": 0.0, "La": 0.0}, "lowest_empty_state_shares": {"Si": 0.0, "O": 0.26, "Hf": 0.02, "V": 0.72, "La": 0.0}, "threshold_shift_V": 0.326, "largest_force_left_eV_per_angstrom": 0.091, "dopants": {"La": {"effective_coordination_number": 4.61, "oxygen_bond_angstrom": 2.341, "share_of_its_oxygens_on_Si": 0.3, "share_of_its_oxygens_on_Hf": 0.2}, "V": {"effective_coordination_number": 4.08, "oxygen_bond_angstrom": 1.729, "share_of_its_oxygens_on_Si": 0.36, "share_of_its_oxygens_on_Hf": 0.36}}, "Si_O_Si_bridges": 41, "oxygens_on_one_Si": 14, "O_O_bonds": 0}, "structure_from_the_learned_potentials": {"cell_angstrom": [10.5, 10.5, 30.0], "elements": "Si O O O O O Si Si Si O O Si O O O O Si O Si O O Si Si O O O Si O O Si O O Si Si O Si O Si O O Si Si Si O O O O O Si O O O O O O O O O Si O O O Si O Si O Si O O O Si O Hf Hf Hf O O O O O O O O O O O O Hf Hf Hf O O Hf Hf Hf O Hf Hf O Hf Hf O O O O O Hf O O O Hf Hf O Hf O O O Hf O Hf O O O O O O O O Hf O O O O O O Hf Hf Hf O Hf O O O O O O O O O V O V O O O V O La O V O O O O V V La O O O", "tags": "11100010111010010101100000010100011110001100100101010010101101101001010122221122211221111112112221212121112211112111221221111222221221212221112211111111111111111111111111", "positions_angstrom": [[9.699, 5.954, 10.921], [9.161, 4.966, 9.762], [6.143, 1.113, 10.367], [1.648, 9.165, 5.619], [3.771, 7.743, 5.242], [7.476, 1.032, 5.882], [4.076, 4.323, 12.305], [8.667, 5.42, 8.296], [5.606, 8.392, 17.357], [9.82, 3.025, 13.812], [3.711, 10.407, 12.319], [5.131, 8.196, 6.028], [0.65, 0.01, 12.682], [7.151, 5.95, 8.176], [3.136, 3.356, 7.185], [3.342, 3.558, 13.502], [9.757, 3.975, 6.273], [9.823, 5.248, 12.346], [4.71, 3.02, 7.157], [4.878, 3.338, 11.286], [1.986, 4.495, 9.239], [0.182, 9.459, 6.235], [2.316, 7.725, 5.938], [6.136, 0.165, 7.905], [9.752, 8.157, 5.898], [8.655, 4.036, 7.462], [6.038, 0.501, 6.345], [3.52, 1.345, 10.212], [9.465, 2.635, 5.468], [2.196, 5.77, 10.26], [4.958, 1.707, 6.219], [1.26, 6.576, 5.518], [10.224, 6.617, 6.083], [3.455, 10.303, 10.727], [7.387, 1.683, 15.385], [4.918, 2.183, 10.177], [5.739, 5.138, 15.487], [5.891, 5.716, 7.187], [1.317, 1.88, 8.486], [0.708, 3.971, 6.99], [6.126, 10.233, 9.481], [7.138, 8.965, 13.952], [0.189, 0.71, 8.645], [9.818, 6.382, 7.655], [7.634, 9.07, 12.409], [0.458, 9.828, 7.811], [9.933, 0.17, 5.52], [5.306, 5.298, 12.847], [9.016, 1.282, 6.236], [0.725, 6.4, 10.565], [6.062, 6.858, 6.013], [10.403, 0.693, 10.205], [9.345, 1.273, 7.856], [4.539, 5.926, 8.078], [4.687, 9.531, 9.949], [2.402, 7.455, 7.548], [8.436, 7.0, 10.941], [9.585, 5.311, 5.345], [9.507, 4.554, 13.752], [2.921, 5.162, 11.567], [4.741, 8.423, 7.599], [6.37, 0.884, 17.5], [0.531, 10.056, 11.184], [5.104, 2.772, 8.701], [8.32, 8.614, 11.033], [5.697, 9.625, 5.522], [1.774, 3.389, 8.055], [3.189, 7.014, 9.836], [5.662, 4.224, 6.587], [8.256, 9.816, 14.775], [3.788, 7.325, 8.355], [7.396, 9.276, 9.846], [4.378, 4.56, 24.319], [7.878, 9.812, 24.337], [6.127, 1.895, 23.222], [7.878, 0.78, 22.944], [9.673, 6.196, 17.462], [7.914, 4.6, 18.745], [6.129, 8.518, 24.706], [4.379, 3.307, 22.734], [7.881, 8.562, 22.751], [6.116, 2.066, 21.098], [2.52, 2.222, 21.073], [6.125, 5.707, 24.751], [6.124, 0.461, 24.758], [4.103, 8.198, 16.788], [2.569, 7.343, 21.099], [2.435, 6.148, 18.971], [2.306, 8.926, 16.679], [7.791, 8.569, 20.717], [6.254, 6.937, 17.592], [4.378, 0.779, 22.937], [6.06, 5.933, 19.278], [0.834, 3.653, 20.611], [4.377, 9.814, 24.334], [0.877, 0.781, 22.937], [0.877, 4.561, 24.324], [7.785, 3.432, 20.677], [4.38, 8.559, 22.75], [6.226, 0.648, 19.536], [7.876, 4.56, 24.322], [3.338, 3.602, 16.358], [2.627, 0.464, 24.755], [6.061, 9.824, 21.072], [5.396, 9.231, 18.802], [1.654, 1.78, 15.199], [2.629, 7.15, 23.231], [9.624, 3.268, 24.697], [9.609, 2.186, 21.026], [9.728, 7.882, 21.064], [4.409, 3.372, 20.505], [1.061, 8.661, 20.596], [9.63, 8.52, 24.707], [4.439, 8.537, 20.611], [6.135, 4.586, 20.9], [7.754, 2.109, 19.167], [7.878, 6.035, 22.939], [9.627, 1.898, 23.226], [7.898, 4.779, 14.022], [9.629, 7.151, 23.232], [2.629, 5.708, 24.752], [0.546, 8.026, 15.933], [2.91, 9.874, 20.484], [9.37, 4.766, 20.779], [0.566, 5.336, 19.339], [2.629, 3.268, 24.689], [0.873, 3.308, 22.74], [9.629, 0.463, 24.759], [2.628, 1.897, 23.22], [7.877, 3.308, 22.737], [2.715, 4.581, 20.312], [9.627, 5.708, 24.752], [0.879, 6.033, 22.938], [0.492, 10.419, 19.823], [0.878, 8.558, 22.75], [9.552, 1.12, 19.087], [0.878, 9.815, 24.333], [6.128, 7.15, 23.23], [6.126, 3.266, 24.691], [2.366, 0.96, 19.351], [6.153, 7.284, 21.039], [2.292, 0.12, 17.587], [4.379, 6.033, 22.933], [2.628, 8.52, 24.704], [8.077, 6.951, 19.455], [4.443, 1.642, 15.182], [4.941, 4.324, 18.72], [10.363, 5.434, 14.881], [6.956, 7.352, 14.251], [9.19, 5.674, 19.152], [1.984, 9.665, 10.494], [0.38, 6.379, 16.249], [1.873, 5.954, 16.961], [6.676, 9.184, 16.474], [1.574, 7.968, 18.724], [6.429, 5.689, 14.127], [4.272, 6.891, 19.344], [5.572, 3.016, 16.74], [0.78, 2.385, 19.015], [3.967, 9.324, 13.672], [9.144, 0.631, 17.109], [5.665, 9.626, 14.081], [8.184, 10.129, 19.574], [4.347, 1.692, 19.229], [7.572, 0.337, 16.321], [3.094, 2.616, 15.019], [10.202, 0.936, 14.433], [2.697, 9.561, 14.865], [3.864, 7.833, 13.153], [9.903, 8.916, 10.986]]}, "structure_after_r2SCAN": {"cell_angstrom": [10.5, 10.5, 30.0], "elements": "Si O O O O O Si Si Si O O Si O O O O Si O Si O O Si Si O O O Si O O Si O O Si Si O Si O Si O O Si Si Si O O O O O Si O O O O O O O O O Si O O O Si O Si O Si O O O Si O Hf Hf Hf O O O O O O O O O O O O Hf Hf Hf O O Hf Hf Hf O Hf Hf O Hf Hf O O O O O Hf O O O Hf Hf O Hf O O O Hf O Hf O O O O O O O O Hf O O O O O O Hf Hf Hf O Hf O O O O O O O O O V O V O O O V O La O V O O O O V V La O O O", "tags": "11100010111010010101100000010100011110001100100101010010101101101001010122221122211221111112112221212121112211112111221221111222221221212221112211111111111111111111111111", "positions_angstrom": [[9.731, 5.902, 10.962], [9.164, 4.976, 9.769], [6.205, 1.116, 10.351], [1.648, 9.165, 5.619], [3.771, 7.743, 5.242], [7.476, 1.032, 5.882], [4.137, 4.272, 12.332], [8.667, 5.42, 8.296], [5.707, 8.132, 17.566], [9.853, 2.925, 13.887], [3.769, 10.26, 12.411], [5.131, 8.196, 6.028], [0.647, 0.045, 12.719], [7.151, 5.95, 8.176], [3.136, 3.356, 7.185], [3.398, 3.455, 13.511], [9.757, 3.975, 6.273], [9.852, 5.138, 12.373], [4.71, 3.02, 7.157], [4.961, 3.329, 11.302], [2.007, 4.469, 9.267], [0.182, 9.459, 6.235], [2.316, 7.725, 5.938], [6.136, 0.165, 7.905], [9.752, 8.157, 5.898], [8.655, 4.036, 7.462], [6.038, 0.501, 6.345], [3.586, 1.328, 10.33], [9.465, 2.635, 5.468], [2.239, 5.738, 10.288], [4.958, 1.707, 6.219], [1.26, 6.576, 5.518], [10.224, 6.617, 6.083], [3.512, 10.275, 10.803], [7.527, 1.496, 15.62], [4.973, 2.177, 10.182], [5.871, 5.014, 15.623], [5.891, 5.716, 7.187], [1.317, 1.88, 8.486], [0.708, 3.971, 6.99], [6.166, 10.224, 9.483], [7.198, 8.871, 14.026], [0.189, 0.71, 8.645], [9.818, 6.382, 7.655], [7.667, 9.027, 12.486], [0.458, 9.828, 7.811], [9.933, 0.17, 5.52], [5.356, 5.205, 12.969], [9.016, 1.282, 6.236], [0.765, 6.344, 10.644], [6.062, 6.858, 6.013], [10.425, 0.681, 10.211], [9.345, 1.273, 7.856], [4.539, 5.926, 8.078], [4.734, 9.525, 9.989], [2.402, 7.455, 7.548], [8.498, 6.982, 11.04], [9.585, 5.311, 5.345], [9.565, 4.462, 13.79], [3.006, 5.14, 11.592], [4.741, 8.423, 7.599], [6.438, 0.682, 17.701], [0.557, 10.072, 11.214], [5.104, 2.772, 8.701], [8.354, 8.593, 11.088], [5.697, 9.625, 5.522], [1.774, 3.389, 8.055], [3.194, 7.005, 9.844], [5.662, 4.224, 6.587], [8.314, 9.657, 14.919], [3.788, 7.325, 8.355], [7.427, 9.262, 9.902], [4.486, 4.257, 24.555], [7.986, 9.51, 24.573], [6.236, 1.593, 23.458], [7.986, 0.478, 23.181], [9.752, 5.84, 17.64], [8.01, 4.264, 18.946], [6.238, 8.215, 24.942], [4.487, 3.004, 22.97], [7.99, 8.259, 22.988], [6.229, 1.755, 21.332], [2.614, 1.916, 21.314], [6.234, 5.404, 24.988], [6.233, 0.159, 24.994], [4.212, 7.9, 16.972], [2.686, 7.023, 21.349], [2.532, 5.809, 19.144], [2.437, 8.668, 16.828], [7.9, 8.25, 20.946], [6.388, 6.7, 17.853], [4.486, 0.477, 23.173], [6.155, 5.632, 19.492], [0.942, 3.317, 20.828], [4.485, 9.511, 24.57], [0.986, 0.478, 23.174], [0.986, 4.259, 24.561], [7.89, 3.116, 20.909], [4.488, 8.257, 22.987], [6.321, 0.346, 19.744], [7.984, 4.257, 24.559], [3.495, 3.528, 16.382], [2.736, 0.161, 24.991], [6.158, 9.508, 21.286], [5.462, 8.952, 19.017], [1.735, 1.728, 15.307], [2.738, 6.847, 23.468], [9.732, 2.965, 24.934], [9.721, 1.873, 21.271], [9.83, 7.567, 21.32], [4.515, 3.061, 20.718], [1.167, 8.321, 20.817], [9.739, 8.218, 24.944], [4.534, 8.219, 20.832], [6.244, 4.279, 21.115], [7.878, 1.782, 19.421], [7.986, 5.733, 23.175], [9.735, 1.596, 23.462], [7.971, 4.72, 14.096], [9.737, 6.848, 23.469], [2.738, 5.406, 24.988], [0.656, 7.753, 16.172], [3.001, 9.544, 20.742], [9.481, 4.456, 20.98], [0.672, 4.96, 19.502], [2.737, 2.966, 24.926], [0.981, 3.005, 22.976], [9.737, 0.16, 24.995], [2.736, 1.594, 23.457], [7.985, 3.005, 22.973], [2.818, 4.263, 20.517], [9.736, 5.406, 24.988], [0.988, 5.73, 23.174], [0.592, 10.083, 20.072], [0.986, 8.256, 22.987], [9.653, 0.782, 19.316], [0.986, 9.512, 24.569], [6.237, 6.848, 23.467], [6.235, 2.963, 24.928], [2.462, 0.624, 19.609], [6.257, 6.971, 21.255], [2.41, -0.201, 17.836], [4.487, 5.73, 23.17], [2.736, 8.218, 24.941], [8.219, 6.614, 19.693], [4.518, 1.536, 15.228], [5.055, 4.001, 18.925], [10.441, 5.284, 14.964], [6.986, 7.268, 14.347], [9.297, 5.326, 19.333], [2.023, 9.678, 10.568], [0.454, 6.099, 16.416], [1.922, 5.62, 17.132], [6.753, 8.972, 16.694], [1.683, 7.619, 18.962], [6.487, 5.594, 14.236], [4.365, 6.567, 19.556], [5.662, 2.807, 16.819], [0.885, 2.045, 19.247], [4.046, 9.242, 13.811], [9.215, 0.334, 17.349], [5.74, 9.565, 14.231], [8.282, 9.803, 19.806], [4.434, 1.366, 19.497], [7.653, 0.109, 16.523], [3.183, 2.545, 15.052], [10.25, 0.861, 14.542], [2.797, 9.422, 15.063], [3.985, 7.736, 13.344], [9.93, 8.926, 11.056]]}, "run_times": ["melt and quench of 2 cells with the learned potential PET-MAD, 64 runs (170 atoms): 3,049 to 9,246 s each on 4 vCPUs (AMD EPYC).", "r²SCAN relaxation, 128 runs (170 atoms): 120 to 1,245 s each on 16 vCPUs (AMD EPYC, Intel Xeon).", "HSE06 single point, 4 runs (170 atoms): 857 to 1,393 s each on 16 vCPUs (AMD EPYC, Intel Xeon)."]}